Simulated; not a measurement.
{"formula": "HfO(SO4)", "space_group": "Pnma", "property": "electronic permittivity and Born charges", "method": {"name": "HSE06 perturbation theory, with the ions held, on the structure from r²SCAN", "program": "dft", "known_error": "In our tests of HSE06 on 19 crystals without moments, the electronic permittivity was typically 2% from the measured one, and at worst 35% too low."}, "notes": ["The indices and the reflectance, at normal incidence, hold well below the gap and above the vibrations, and the polarisability is by Clausius and Mossotti's relation. A single permittivity is a mean over directions, and the single index and the reflectance follow from the mean electronic permittivity. The principal indices are listed lowest first, and the birefringence is their spread.", "Tensors have x along a and y in the plane of a and b, and a Born tensor is that of the atom at its site's listed position, with a row for each direction of the field. An element's sites are numbered in the structure's order.", "The values leave out spin–orbit coupling.", "The remaining notes are on the crystal's structure and ground state.", "The gap in r²SCAN is typically 20 to 30% too narrow, by our tests."], "caution": "Some of these results are doubtful; see the notes after them.", "values": {"electronic_permittivity": 2.64, "refractive_index": 1.62, "principal_refractive_indices": [1.597, 1.616, 1.661], "birefringence": 0.063, "reflectance_below_the_gap": 0.057, "electronic_polarisability_Å3_per_formula_unit": 9.36, "electronic_permittivity_tensor": [[2.55, 0, 0], [0, 2.76, 0], [0, 0, 2.61]], "born_charges_e": [{"site": "Hf", "mean": 5.59, "tensor": [[5.04, 0, 0.06], [0, 6.33, 0], [0.07, 0, 5.39]]}, {"site": "S", "mean": 4.45, "tensor": [[4.73, 0, -0.15], [0, 4.11, 0], [-0.02, 0, 4.49]]}, {"site": "O1", "mean": -2.54, "tensor": [[-1.5, -0.96, -0.8], [-1.33, -3.75, -2.11], [-0.82, -1.56, -2.35]]}, {"site": "O2", "mean": -1.99, "tensor": [[-3.76, 0, 1.08], [0, -0.94, 0], [0.89, 0, -1.28]]}, {"site": "O3", "mean": -1.91, "tensor": [[-2.16, 0, -1.31], [0, -0.93, 0], [-1.5, 0, -2.64]]}, {"site": "O4", "mean": -1.8, "tensor": [[-1.17, -0.52, -0.39], [-0.47, -2.41, -1.07], [-0.36, -1.16, -1.81]]}]}, "structure": {"cell": {"a": 11.591, "b": 5.527, "c": 6.923}, "sites": [["Hf", "4c", 0.0606, 0.25, 0.1619], ["S", "4c", 0.3461, 0.25, 0.9737], ["O", "4a", 0, 0, 0], ["O", "4c", 0.2247, 0.25, 0.037], ["O", "4c", 0.4191, 0.25, 0.1483], ["O", "8d", 0.1323, 0.5304, 0.3617]], "relaxed_in": "r²SCAN", "starting_structure": "a guess, made by putting other elements into another crystal's structure, and relaxing or resizing it with learned potentials"}, "ground_state": {"method": "r²SCAN", "program": "dft", "energy_above_hull_meV_per_atom": 8, "magnetic_order": "none"}, "notes_on_the_results": {"notes": ["The structure's stability wasn't tested in HSE06. In r²SCAN a vibration at Γ is imaginary, at 59i cm⁻¹."]}, "run_times": {"this_property": ["HSE06 single point (28 atoms, 8 k-points): 17 s on 16 vCPUs (AMD EPYC).", "HSE06 DFPT permittivity and Born charges with their ground state (28 atoms, 8 k-points, further k-points of its own for the field's response): 99 s on 16 vCPUs (AMD EPYC).", "Together these used 31 vCPU-minutes."]}}